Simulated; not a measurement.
{"formula": "BiAlAsO6", "space_group": "P-31c", "property": "relaxed structure and formation energy", "method": {"name": "r²SCAN", "program": "dft", "known_error": "On oxides and halides in our tests, it missed measured formation enthalpies by 0.07 eV per atom and volumes by 1% on average. Its competing phases and elements may have used any of our builds. Put on one zero, their energies agreed within 0.13 meV per atom in nine of ten, but about one magnetic run in fifty ended in another state."}, "notes": ["A learned potential took the relaxation's first steps, and DFT finished it. No distortion of lower symmetry was looked for, except any that an order of spins or orbitals brings, so the crystal may be unstable against one.", "The values with spin–orbit coupling rest on a further run, with no atom moved. All the others leave it out. In our tests on four compounds of Pb, formation energies lay 0.12 eV per atom below measured enthalpies on average without the coupling, and 0.03 below with it.", "The hull is built from a list of measured and predicted phases of these elements, in the same method. Most of those were relaxed by a learned potential and then loosely by DFT, which in a few left the potential's cell as it was.", "Without spin–orbit coupling, which lowers free atoms of Tl, Pb, Bi and Po, the cohesive energy is too high.", "The states at the Fermi level are averaged over about 0.1 eV.", "Our list of phases has no other structure of this formula, so none was compared."], "caution": "Some of these results are doubtful; see the notes after them.", "structure": {"cell": {"a": 4.932, "c": 9.418}, "sites": [["Bi", "2b", 0, 0, 0], ["Al", "2c", "1/3", "2/3", 0.25], ["As", "2d", "2/3", "1/3", 0.25], ["O", "12i", 0.0086, 0.3755, 0.6428]], "relaxed_in": "r²SCAN", "before_relaxation": {"source": "a calculated one from the Alexandria database", "space_group": "P-31c", "cell": {"a": 5.004, "c": 9.53}, "sites": [["Bi", "2b", 0, 0, 0], ["Al", "2c", "1/3", "2/3", 0.25], ["As", "2d", "2/3", "1/3", 0.25], ["O", "12i", 0.0068, 0.3762, 0.6425]]}}, "values": {"formation_energy_eV_per_atom": -1.8, "energy_above_hull_meV_per_atom": 74, "cohesive_energy_eV_per_atom": 4.67, "band_gap_eV": 0.0, "states_at_fermi_level_per_eV_per_atom": 0.22, "unenhanced_sommerfeld_coefficient_mJ_per_K2_per_mol_of_atoms": 0.51, "density_g_per_cm3": 6.81, "volume_Å3_per_atom": 11.02, "magnetic_order": "none", "formation_energy_with_spin_orbit_eV_per_atom": -1.741, "band_gap_with_spin_orbit_eV": 0.0, "states_at_fermi_level_with_spin_orbit_per_eV_per_atom": 0.22, "dimensions_of_bonding": 3, "is_polar": false, "nearest_neighbours_Å": {"As–O": 1.83, "Al–O": 1.89, "Bi–O": 2.27}, "neighbours": {"Bi": "6 O at 2.27 Å [BiO₆ octahedron]", "Al": "6 O at 1.89 Å [AlO₆ octahedron, angles 78 to 94°]", "As": "6 O at 1.83 Å [AsO₆ octahedron, angles 81 to 94°]", "O": "1 As at 1.83 Å, 1 Al at 1.89 Å (As–O–Al 100°) and 1 Bi at 2.27 Å"}, "shortest_distances_of_other_pairs_Å": {"Bi–Al": 3.69}, "lowest_mixture_of_other_formulas": [{"formula": "BiAsO4", "space_group": "I4_1/a", "share_of_atoms": 0.667, "formation_energy_eV_per_atom": -1.43, "structure_is_from": "the Materials Project"}, {"formula": "Al2O3", "space_group": "R-3c", "share_of_atoms": 0.278, "formation_energy_eV_per_atom": -3.308, "structure_is_from": "the Materials Project"}, {"formula": "O2", "space_group": "C2/m", "share_of_atoms": 0.056, "formation_energy_eV_per_atom": -0.028, "structure_is_from": "the Materials Project"}], "energy_above_that_mixture_meV_per_atom": 74}, "notes_on_the_results": {"notes": ["Through its 6 O, Bi shares corners with 6 Al and 6 As. Through its 6 O, Al shares edges with 3 As, and corners with 6 Bi. Through its 6 O, As shares edges with 3 Al, and corners with 6 Bi.", "The formation energy is relative to rhombohedral Bi, fcc Al, black As (not its usual form) and O₂ molecules.", "No moments survive from a start with parallel spins.", "It has no gap, as the valence and conduction bands overlap, by at least 0.31 eV.", "With spin–orbit coupling it has no gap, as the valence and conduction bands overlap by at least 0.32 eV. Without it there is none, as they overlap by at least 0.31 eV. The two overlaps come from different k-points, so a change in them needn't all be the coupling's.", "By the formula's charges, its Bi has a partly filled s shell, so in the real crystal those ions may split into two valences and open a gap. In our tests BaBiO₃, SrBiO₃ and BiO₂ were metals with one Bi site, but had gaps in lower forms with two."]}, "run_times": {"relaxation_and_ground_state": ["The learned potential PET-MAD, first guess at the structure, which DFT may not use (18 atoms): 11 s on 4 vCPUs (AMD EPYC).", "r²SCAN single point, 3 runs (18 atoms): from 8 s (108 k-points, light settings) to 12 s (108 k-points, spin-polarised, light settings) on 4 vCPUs (AMD EPYC), summing to 32 s.", "r²SCAN single point (18 atoms, 600 k-points): 9 s on 16 vCPUs (AMD EPYC).", "r²SCAN relaxation (18 atoms, 256 k-points, 5 steps): 10 s on 16 vCPUs (AMD EPYC).", "r²SCAN single point with band energies, 4 runs (18 atoms, 320 k-points): from 9 s (bands at 66 k-points) to 18 s (bands at 492 k-points) on 16 vCPUs (AMD EPYC), summing to 50 s.", "r²SCAN single point with density of states (18 atoms, 108 k-points, 864-point k-mesh for the density of states): 8 s on 16 vCPUs (AMD EPYC).", "r²SCAN+SOC single point with density of states (18 atoms, 108 k-points, 864-point k-mesh for the density of states): 88 s on 16 vCPUs (AMD EPYC).", "r²SCAN+SOC single point with band energies (18 atoms, 108 k-points, bands at 10 k-points): 15 s on 16 vCPUs (AMD EPYC).", "Together these used 51 vCPU-minutes."]}}